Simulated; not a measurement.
{"conductor": "Rh (fcc)", "boundary": "Σ9 (114)[1-10] symmetric tilt boundary", "disorientation_deg": 38.9, "guest": "P", "series": ["The resistance that guests add to the Σ9 (114)[1-10] symmetric tilt boundary of Rh (fcc)", "The resistance that P adds to conductors' grain boundaries"], "method": "Landauer transmission at zero bias between two semi-infinite perfect crystals, from plane-wave PAW DFT in our DFT code, in r²SCAN, PBEsol and LAK (the meta-GGA of Lebeda, Aschebrock and Kümmel), all on one structure. The junction's potential comes from a slab of 120 atoms, with about 15 Å or more of each crystal, k-points that span 38 Å or more, a Gaussian smearing of 0.1 eV and no search for lower electronic states. Each crystal's potential comes from a bulk run of its own. The plane waves fade out smoothly around 450 eV in r²SCAN, 360 eV in PBEsol and 570 eV in LAK. The conductance per area, G, is averaged over the electrons' energies at 300 K, with the atoms at rest, and is summed over 503 inequivalent k-points in r²SCAN, which the program refined. With G₁ and G₂ the perfect crystals' ballistic conductances, the specific resistance is 1/G − (1/G₁ + 1/G₂)/2, a formula that takes the arriving electrons' directions to be randomised. 1 fΩ m² is 10⁻¹⁵ Ω m². Those sizes and methods are of the cell with 3.26 guests per nm². The clean boundary has the same cutoffs, in its own repeat.", "structure_found_by": "The clean boundary is flat, ordered and at 0 K. 1,774 trials on interatomic potentials, ranked by the learned potential PET-MAD, proposed its forms. r²SCAN relaxed the best in a periodic bicrystal, whose boundaries are about 12 Å apart, and this is the lowest that ended soundly, or the simplest that ties with it. It was then set between two perfect crystals at r²SCAN's lattice, which were held at the offset of that bicrystal's grains, and r²SCAN relaxed the 24 Å between them again, in a slab with about 7 Å or more of each. At 0.82 guests per nm², a learned potential proposed the guest's sites, r²SCAN relaxed 7 of them, and the lowest sound one was taken. Each denser cell starts from that site in a smaller repeat, with no new search, so it needn't be the lowest form at its coverage, and whether it would form wasn't calculated. Every cell was relaxed as a bicrystal with guests at one of its two boundaries, whose grains could part and slide, and then between perfect crystals as the clean one was. The guests are an ordered array, and not a random one. The dilute guest had no moment over 0.1 μB, so no cell has spin.", "tests": "On 15 ordered grain boundaries in 11 conductors, 25 Å of each crystal in the slab changed the resistance by at most 0.5%. Relaxing a region about 10 Å thicker around each of those boundaries changed its resistance by at most 2%. As a second code, SIESTA with TBtrans repeated 200 of our smaller ordered boundaries in PBEsol, on the same structures and by the same formula. Of those, 95 had a guest, and 183 were drawn at random. It gave no result on 2 more. Our DFT code's whole resistance differed from SIESTA's by a median 1.3%, and by at most 20%. In seven null tests, in which the guest was the host's own atom in a shaken supercell, the resistance came within 1.5% of the clean boundary's, and our margin for a real change is twice that. Without the refined run, what the guests add in the main method moved by a median 0.2% of the clean boundary's resistance, and by at most 3%, in 51 cells of 19 cases. A null test at copper's coherent twin was then 3.6% off, so without that run the margin is 7% at a boundary that reflects under a tenth.", "lab_check": "We found no usable measurement of what a known amount of an impurity adds to a boundary's resistance. On elemental metals' clean boundaries this method missed its lab check, as in earlier studies, since real polycrystals resisted up to several times as much.", "the_dilute_site": {"about": "In r²SCAN, PBEsol and RPBE, on r²SCAN's structures, scaled to each method's lattice, at a fixed length and at 0 K. A negative energy favours the boundary over the guest's lowest site in the bulk. In 20 tests, twice the area moved such an energy by about 0.04 eV on average (3 to 6% of the mean size), and by 0.2 eV at most. The lab check above isn't of these energies.", "sort": "in place of Rh", "distance_from_the_boundary's_plane_A": 0.73, "segregation_energy_eV": {"r²SCAN": -0.96, "PBEsol": -0.8, "RPBE": -0.89}}, "by_coverage": [{"guests_per_nm2": 0.82, "guests'_spacing_along_their_rows_and_between_those_A": [10.7, 11.3], "doubts": ["Some of these results are doubtful; see the notes after them."], "results": {"r²SCAN": {"specific_resistance_fOhm_m2": 0.454, "conductance_per_fOhm_m2": 1.142, "perfect_crystal's_ballistic_conductance_per_fOhm_m2": 2.37, "percent_of_channels_reflected": 51.9, "program's_estimate_of_the_k_sum's_error_in_the_conductance_percent": 0.8}, "PBEsol": {"specific_resistance_fOhm_m2": 0.464, "conductance_per_fOhm_m2": 1.126, "perfect_crystal's_ballistic_conductance_per_fOhm_m2": 2.35, "percent_of_channels_reflected": 52.2, "program's_estimate_of_the_k_sum's_error_in_the_conductance_percent": 0.9}, "LAK": {"specific_resistance_fOhm_m2": 0.444, "conductance_per_fOhm_m2": 1.16, "perfect_crystal's_ballistic_conductance_per_fOhm_m2": 2.39, "percent_of_channels_reflected": 51.5, "program's_estimate_of_the_k_sum's_error_in_the_conductance_percent": 0.7}}, "clean_boundary's_specific_resistance_fOhm_m2": {"r²SCAN": 0.41, "PBEsol": 0.419, "LAK": 0.399}, "added_resistance_fOhm_m2": {"r²SCAN": 0.044, "PBEsol": 0.045, "LAK": 0.045}, "added_as_percent_of_the_clean": {"r²SCAN": 11, "PBEsol": 11, "LAK": 11}, "agreement": "All 3 methods with a value have it raise the resistance, by 11%.", "in_r²SCAN": {"guest's_neighbours_within_1.25_times_its_shortest_bonds_A": {"Rh": [2.3, 2.3, 2.36, 2.36, 2.37, 2.37]}, "widening_over_the_clean_boundary_A": 0.03, "grains'_slide_from_the_start_A": 0.11, "largest_change_in_a_distance_under_3.5_A_from_the_start_A": 0.08, "guest's_Bader_charge_e": 0.13}, "notes_on_the_results": {"doubts": ["In r²SCAN and PBEsol and LAK this cell or the clean one lacks the second, refined self-consistent run, so their difference is less sure."]}}, {"guests_per_nm2": 3.26, "guests'_spacing_along_their_rows_and_between_those_A": [2.7, 11.4], "doubts": ["Some of these results are doubtful; see the notes after them."], "results": {"r²SCAN": {"specific_resistance_fOhm_m2": 0.552, "conductance_per_fOhm_m2": 1.026, "perfect_crystal's_ballistic_conductance_per_fOhm_m2": 2.37, "percent_of_channels_reflected": 56.6, "program's_estimate_of_the_k_sum's_error_in_the_conductance_percent": 0.8}, "PBEsol": {"specific_resistance_fOhm_m2": 0.557, "conductance_per_fOhm_m2": 1.019, "perfect_crystal's_ballistic_conductance_per_fOhm_m2": 2.36, "percent_of_channels_reflected": 56.8, "program's_estimate_of_the_k_sum's_error_in_the_conductance_percent": 0.9}, "LAK": {"specific_resistance_fOhm_m2": 0.547, "conductance_per_fOhm_m2": 1.036, "perfect_crystal's_ballistic_conductance_per_fOhm_m2": 2.39, "percent_of_channels_reflected": 56.7, "program's_estimate_of_the_k_sum's_error_in_the_conductance_percent": 0.8}}, "clean_boundary's_specific_resistance_fOhm_m2": {"r²SCAN": 0.41, "PBEsol": 0.419, "LAK": 0.399}, "added_resistance_fOhm_m2": {"r²SCAN": 0.142, "PBEsol": 0.138, "LAK": 0.148}, "added_as_percent_of_the_clean": {"r²SCAN": 35, "PBEsol": 33, "LAK": 37}, "agreement": "All 3 methods with a value have it raise the resistance, by 33% to 37%.", "in_r²SCAN": {"guest's_neighbours_within_1.25_times_its_shortest_bonds_A": {"Rh": [2.29, 2.29, 2.29, 2.29, 2.33, 2.33], "P": [2.69, 2.69]}, "widening_over_the_clean_boundary_A": 0.01, "grains'_slide_from_the_start_A": 0.45, "largest_change_in_a_distance_under_3.5_A_from_the_start_A": 0.4, "guest's_Bader_charge_e": 0.24}, "notes_on_the_results": {"doubts": ["From its start at the searched site the grains slid by 0.5 Å, and neighbours' distances changed by up to 0.4 Å. So the boundary has changed its form, and the added resistance includes that.", "In r²SCAN and PBEsol and LAK this cell or the clean one lacks the second, refined self-consistent run, so their difference is less sure."]}}], "the_boundary": {"about": "In r²SCAN, for the clean boundary in the periodic bicrystal. A bond joins atoms within 3.24 Å. An atom is disturbed if its neighbours lie, as a root mean square, over a tenth of the shortest bond from their places in either grain.", "lattice_constants_A": [3.801, 3.801, 3.801], "energy_J_m2": 1.258, "excess_volume_A3_per_A2": 0.16, "repeat's_area_A2": 30.6, "the_boundary's_plane_is": "a glide plane", "disturbed_atoms_per_nm2": 45.7, "net_bonds_missing_per_nm2": 6.5, "shortest_distances_A": {"bicrystal": {"Rh–Rh": 2.57}, "bulk": {"Rh–Rh": 2.69}}}, "structure_at_3.26_guests_per_nm2": {"guest's_place_among_the_atoms_between_counted_from_0": 25, "repeat_in_the_plane_A": [[2.6874, 0.0, 0.0], [0.0, 11.4019, 0.0]], "lower_crystal": {"fills_the_heights_below_A": 0.077, "vectors_A": [[-2.6874, 0.0, 0.0], [0.0, -11.4019, 0.0], [1.3437, -4.4341, 0.4479]], "atoms_A": [["Rh", 2.016, 2.848, 6.123]]}, "atoms_between_A": [["Rh", 0.672, 3.482, 0.302], ["Rh", 2.016, 10.452, 0.758], ["Rh", 0.672, 6.015, 1.187], ["Rh", 2.016, 1.584, 1.649], ["Rh", 0.672, 8.552, 2.091], ["Rh", 2.016, 4.114, 2.535], ["Rh", 0.672, 11.093, 3.003], ["Rh", 2.016, 6.65, 3.42], ["Rh", 0.672, 2.228, 3.902], ["Rh", 2.016, 9.189, 4.33], ["Rh", 0.672, 4.749, 4.763], ["Rh", 2.016, 0.325, 5.237], ["Rh", 0.672, 7.275, 5.646], ["Rh", 2.016, 2.844, 6.16], ["Rh", 0.672, 9.83, 6.573], ["Rh", 2.016, 5.355, 7.003], ["Rh", 0.672, 0.951, 7.483], ["Rh", 2.016, 7.925, 7.85], ["Rh", 0.672, 3.478, 8.391], ["Rh", 2.016, 10.478, 8.829], ["Rh", 0.672, 6.037, 9.14], ["Rh", 2.016, 1.531, 9.874], ["Rh", 0.672, 8.553, 10.035], ["Rh", 2.016, 4.307, 10.853], ["Rh", 0.672, 10.822, 11.205], ["P", 0.672, 2.562, 11.476], ["Rh", 0.672, 6.568, 11.583], ["Rh", 2.016, 8.717, 12.405], ["Rh", 2.016, 1.226, 12.764], ["Rh", 2.016, 5.657, 13.501], ["Rh", 0.672, 10.417, 13.922], ["Rh", 2.016, 3.286, 14.432], ["Rh", 0.672, 7.733, 14.673], ["Rh", 2.016, 0.811, 15.329], ["Rh", 0.672, 5.197, 15.721], ["Rh", 2.016, 9.607, 16.085], ["Rh", 0.673, 2.688, 16.642], ["Rh", 2.016, 7.109, 16.996], ["Rh", 0.673, 0.116, 17.492], ["Rh", 2.016, 4.591, 17.973], ["Rh", 0.673, 9.007, 18.349], ["Rh", 2.016, 2.041, 18.835], ["Rh", 0.673, 6.494, 19.265], ["Rh", 2.016, 10.905, 19.72], ["Rh", 0.673, 3.941, 20.188], ["Rh", 2.016, 8.382, 20.61], ["Rh", 0.673, 1.401, 21.076], ["Rh", 2.016, 5.849, 21.509], ["Rh", 0.673, 10.275, 21.963], ["Rh", 2.016, 3.305, 22.412], ["Rh", 0.673, 7.743, 22.855], ["Rh", 2.016, 0.77, 23.314], ["Rh", 0.673, 5.204, 23.748], ["Rh", 2.016, 9.639, 24.2]], "upper_crystal": {"fills_the_heights_above_A": 24.426, "vectors_A": [[2.6874, 0.0, 0.0], [0.0, 11.4019, 0.0], [-1.3437, 4.4341, 0.4479]], "atoms_A": [["Rh", 0.673, 9.004, 18.38]]}}, "run_times": ["r²SCAN relaxation between two leads, in our DFT code (86 atoms): 10 s on one H200.", "r²SCAN relaxation of a bicrystal and its third vector, in our DFT code, 2 runs (216 atoms): 97 to 778 s each on 32 vCPUs (AMD EPYC, AMD EPYC 9755).", "r²SCAN relaxation between two leads, in our DFT code, in which at least one calculation stopped for want of memory: 996 s on 32 vCPUs (AMD EPYC 9755).", "r²SCAN relaxation between two leads, in our DFT code (344 atoms): 66 s on one H100.", "r²SCAN transmission in our DFT code (480 atoms): 853 s on one H100.", "PBEsol transmission in our DFT code (480 atoms): 865 s on one H100.", "LAK transmission in our DFT code (480 atoms): 1,902 s on one H100.", "r²SCAN transmission in our DFT code, 2 runs (120 atoms): 892 to 3,326 s each on 32 vCPUs (AMD EPYC 9755, Intel Xeon).", "PBEsol transmission in our DFT code, 2 runs (120 atoms): 817 to 1,801 s each on 32 vCPUs (AMD EPYC 9755, Intel Xeon).", "LAK transmission in our DFT code, 2 runs (120 atoms): 1,144 to 2,367 s each on 32 vCPUs (AMD EPYC 9755).", "r²SCAN relaxation of a bicrystal and its third vector, in our DFT code, 2 runs (54 atoms): 46 to 124 s each on 16 vCPUs (AMD EPYC 9755, Intel Xeon).", "r²SCAN relaxation between two leads, in our DFT code (86 atoms): 277 s on 32 vCPUs (Intel Xeon)."]}